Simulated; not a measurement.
{"formula": "Zr2Co3Si4", "space_group": "Cmce", "property": "orbital make-up of the electronic states", "method": {"name": "r²SCAN, with Löwdin's projections of the states", "program": "our DFT code", "known_error": "In our tests on 61 crystals, our DFT code and VASP agreed within 0.05 eV on a centre and 1 point on a share nine times in ten, but another choice of orbitals often changes a share by 10 to 60% of itself, and typically moves a centre by 0.1 eV, or by 0.3 for an early metal's d and 0.7 for a metal's p."}, "notes": ["Our DFT code projects the states on free atoms' orbitals, made orthogonal by Löwdin's method, and our own script averages over energy, so counts and shares are approximate.", "A shell's centre is the mean energy of the middle 80% of its filled states, over all its element's atoms, and its marks are the means around their 10% and 90% points. Its count includes its share of the bonds, so a formally empty shell has one too.", "Energies are from the Fermi level, and states are counted down to −12 eV, or −17 for Zr 4d and Si 3p. A shell may have gaps between its marks, so its centre is a mean and needn't be a level. Weight in a distant band can pull a mark far out, and the centre too.", "Densities of states are of both spins, and are converged to about 5%, except beside narrow peaks and in dips. Those at the Fermi level are averaged over about 0.1 eV, so beside a steep edge they take in its tail.", "The rest of the states lies in shells that aren't named, such as most elements' outer s, or in no orbital, as between the atoms. Most metals' empty p shells aren't projected on, so their neighbours' counts and shares take in part of that weight.", "The remaining notes are on the crystal's structure and ground state.", "r²SCAN puts the magnetic metals Cr, Fe and Co too low in energy beside many of their compounds, so one that has been made can seem unstable, most of all where that element is among its competing phases."], "structure": {"cell": {"a": 5.179, "b": 13.657, "c": 6.763}, "sites": [["Zr", "8f", 0, 0.1059, 0.4007], ["Co", "4a", 0, 0, 0], ["Co", "8e", 0.25, 0.2695, 0.25], ["Si", "8e", 0.25, 0.4374, 0.25], ["Si", "8f", 0, 0.1807, 0.0189]], "relaxed_in": "r²SCAN", "starting_structure": "a calculated one from the Alexandria database"}, "values": {"filled_shells": {"Zr 4d": {"electrons_per_atom": 3.3, "centre_eV": -2.82, "lower_mark_eV": -7.1, "upper_mark_eV": -0.5}, "Co 3d": {"electrons_per_atom": 8.0, "centre_eV": -2.01, "lower_mark_eV": -4.1, "upper_mark_eV": -0.7}, "Si 3p": {"electrons_per_atom": 2.9, "centre_eV": -4.13, "lower_mark_eV": -8.1, "upper_mark_eV": -1.3}}, "states_at_the_fermi_level_per_eV_per_atom": 0.46, "mean_states_per_eV_per_atom_in_ranges_from_the_fermi_level": {"−1.5 to 0 eV": 0.86, "−0.3 to 0 eV": 0.51, "0 to 0.3 eV": 0.42, "0 to 1.5 eV": 0.4}, "shares_at_the_fermi_level_percent": {"Co 3d": 48, "Zr 4d": 29, "Si 3p": 16, "the rest": 7}, "states_at_the_fermi_level_per_eV_per_atom_of_its_element": {"Zr 4d": 0.6, "Co 3d": 0.66, "Si 3p": 0.16}}, "ground_state": {"method": "r²SCAN", "program": "our DFT code", "energy_above_hull_meV_per_atom": 21, "magnetic_order": "none"}, "notes_on_the_results": {"notes": ["Within 1.5 eV of the Fermi level the density of states, per eV and atom and averaged over about 0.1 eV, is highest (1.27) at −1.00 eV. It stays above half of that from −2.93 to −0.33 eV, which reaches beyond those 1.5 eV. Within 1.5 eV of the Fermi level it is lowest (0.26) at +1.35 eV."]}, "run_times": {"this_property": ["Our DFT code, r²SCAN single point with density of states (18 atoms, 384 k-points, 1,960-point k-mesh for the density of states): 72 s on 16 vCPUs (AMD EPYC)."]}}